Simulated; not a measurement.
{"series": "Knocking O, kicked with any ligands of its own, off α-Al₂O₃, along the normal", "what_changes": "the face and its ending, and with them the slab", "about": "These values are gathered from the members' own records, and the series may have further members that aren't given here. A pair of members is compared in the methods that have both. The methods disagree on it if two put it in opposite orders, each by more than any stated margin, and it's otherwise too close to tell if one is within that margin. Signs are counted likewise. A percentage is null where the mean size is within the margin. Agreement between methods doesn't show that they're right.", "quantities": [{"quantity": "the least kick that takes it off, in eV", "methods_and_checks": ["Molecular dynamics in r²SCAN in VASP, on few k-points, with each threshold found to within 3%. Where surfaces are compared, each has one site, chosen for its few bonds to the host, and beside a foreign atom if any is. It needn't be the easiest site. A group's atoms all get the same velocity, and the threshold for a recoil of just one of them could be quite different. A sample was searched again in other functionals. Three thresholds in r²SCAN were checked against electron-beam damage. A threshold's largest part is the energy to free an atom, which was checked by 24 elements' cohesive energies, without zero-point or spin–orbit terms. In r²SCAN those are a mean of 0.36 eV (6%) off, and the differences between elements 0.51 eV (25%), of which 94% have the right sign. The three thresholds meet the marks that were set beforehand, and those differences miss theirs, of 20%. Neither check has a surface of this sort, so it's unchecked."], "members": [{"member": "bare α-Al₂O₃(0001): O from atom 112, with 3 bonds to Al", "note": "After a weaker kick it comes back while moving fast sideways, and might then bounce off.", "r²SCAN": 13.8}, {"member": "bare α-Al₂O₃(1-102): O from atom 143, with 3 bonds to Al", "r²SCAN": 11.5}, {"member": "chlorinated α-Al₂O₃(0001), with 5.1 terminal Cl and 5.1 bridging OH per nm²: OH from atom 144, with 3 bonds to Al", "r²SCAN": 10.4}, {"member": "fluorinated α-Al₂O₃(0001), with 15.3 bridging F per nm²: O from atom 70, with 4 bonds to Al", "note": "It probably has to squeeze past another atom.", "r²SCAN": 22.6}, {"member": "fluorinated α-Al₂O₃(0001), with 5.1 terminal F and 5.1 bridging F per nm²: O from atom 126, with 3 bonds to Al", "note": "It probably has to squeeze past another atom. Its own record lists doubts.", "r²SCAN": 13.5}, {"member": "fluorinated α-Al₂O₃(1-102), with 8.2 terminal F and 8.2 bridging F per nm²: O from atom 130, with 4 bonds to Al", "note": "It probably has to squeeze past another atom. Its own record lists doubts.", "r²SCAN": 20.2}, {"member": "hydroxylated α-Al₂O₃(0001), with 15.3 bridging OH per nm²: OH from atom 126, with 2 bonds to Al", "note": "Its own record lists doubts.", "r²SCAN": 8.49, "PBEsol": 8.5, "RPBE": 7.44}, {"member": "hydroxylated α-Al₂O₃(0001), with 5.1 terminal OH and 5.1 bridging OH per nm²: OH from atom 168, with 1 bond to Al", "r²SCAN": 6.72}, {"member": "hydroxylated α-Al₂O₃(1-102), with 4.1 terminal OH and 4.1 bridging OH per nm²: OH from atom 170, with 1 bond to Al", "note": "Its own record lists doubts.", "r²SCAN": 6.94}]}, {"quantity": "the frozen removal energy, in eV", "methods_and_checks": ["In VASP, on few k-points. The energy to take the kicked atoms far away with every atom frozen, theirs and the slab's, as single points on the r²SCAN structure. The slab and the free atoms are each neutral, and each the lowest that a few starting spins led to. The other methods start from r²SCAN's electronic states, and only rVV10 has long-range dispersion. Nothing relaxes, so it's more than a desorption energy. It can't be measured."], "members": [{"member": "bare α-Al₂O₃(0001): O from atom 112, with 3 bonds to Al", "r²SCAN": 9.41, "r²SCAN+rVV10": 9.49, "PBEsol": 9.47, "RPBE": 8.45, "HSE06": 8.97}, {"member": "bare α-Al₂O₃(1-102): O from atom 143, with 3 bonds to Al", "r²SCAN": 9.54, "r²SCAN+rVV10": 9.62, "PBEsol": 9.64, "RPBE": 8.68, "HSE06": 9.17}, {"member": "chlorinated α-Al₂O₃(0001), with 5.1 terminal Cl and 5.1 bridging OH per nm²: OH from atom 144, with 3 bonds to Al", "r²SCAN": 7.0, "r²SCAN+rVV10": 7.14, "PBEsol": 7.1, "RPBE": 6.06, "HSE06": 6.76}, {"member": "fluorinated α-Al₂O₃(0001), with 15.3 bridging F per nm²: O from atom 70, with 4 bonds to Al", "r²SCAN": 10.41, "r²SCAN+rVV10": 10.53, "PBEsol": 10.42, "RPBE": 9.33, "HSE06": 9.94}, {"member": "fluorinated α-Al₂O₃(0001), with 5.1 terminal F and 5.1 bridging F per nm²: O from atom 126, with 3 bonds to Al", "note": "Its own record lists doubts.", "r²SCAN": 10.07, "r²SCAN+rVV10": 10.16, "PBEsol": 10.09, "RPBE": 9.11, "HSE06": 9.63}, {"member": "fluorinated α-Al₂O₃(1-102), with 8.2 terminal F and 8.2 bridging F per nm²: O from atom 130, with 4 bonds to Al", "note": "Its own record lists doubts.", "r²SCAN": 10.47, "r²SCAN+rVV10": 10.58, "PBEsol": 10.47, "RPBE": 9.41, "HSE06": 10.01}, {"member": "hydroxylated α-Al₂O₃(0001), with 15.3 bridging OH per nm²: OH from atom 126, with 2 bonds to Al", "note": "Its own record lists doubts.", "r²SCAN": 6.75, "r²SCAN+rVV10": 6.88, "PBEsol": 6.91, "RPBE": 5.89, "HSE06": 6.54}, {"member": "hydroxylated α-Al₂O₃(0001), with 5.1 terminal OH and 5.1 bridging OH per nm²: OH from atom 168, with 1 bond to Al", "r²SCAN": 5.92, "r²SCAN+rVV10": 5.97, "PBEsol": 6.15, "RPBE": 5.62, "HSE06": 5.84}, {"member": "hydroxylated α-Al₂O₃(1-102), with 4.1 terminal OH and 4.1 bridging OH per nm²: OH from atom 170, with 1 bond to Al", "note": "Its own record lists doubts.", "r²SCAN": 6.19, "r²SCAN+rVV10": 6.26, "PBEsol": 6.4, "RPBE": 5.74, "HSE06": 6.08}], "agreement": {"margin": 0.1, "all methods": {"on_each_member's_sign": {"agree": 9, "disagree": 0}, "on_each_pair's_order": {"agree": 35, "disagree": 0, "too_close_to_tell": 1}}, "r²SCAN+rVV10 against r²SCAN": {"on_each_member's_sign": {"agree": 9, "disagree": 0}, "on_each_pair's_order": {"agree": 35, "disagree": 0, "too_close_to_tell": 1}, "mean_difference": 0.0967, "mean_absolute_difference_as_percent_of_the_mean_size": 1.1, "mean_absolute_difference_in_changes_between_members_as_percent_of_their_mean_size": 1.6}, "PBEsol against r²SCAN": {"on_each_member's_sign": {"agree": 9, "disagree": 0}, "on_each_pair's_order": {"agree": 35, "disagree": 0, "too_close_to_tell": 1}, "mean_difference": 0.0989, "mean_absolute_difference_as_percent_of_the_mean_size": 1.2, "mean_absolute_difference_in_changes_between_members_as_percent_of_their_mean_size": 4.6}, "RPBE against r²SCAN": {"on_each_member's_sign": {"agree": 9, "disagree": 0}, "on_each_pair's_order": {"agree": 35, "disagree": 0, "too_close_to_tell": 1}, "mean_difference": -0.83, "mean_absolute_difference_as_percent_of_the_mean_size": 9.9, "mean_absolute_difference_in_changes_between_members_as_percent_of_their_mean_size": 13.1}, "HSE06 against r²SCAN": {"on_each_member's_sign": {"agree": 9, "disagree": 0}, "on_each_pair's_order": {"agree": 35, "disagree": 0, "too_close_to_tell": 1}, "mean_difference": -0.313, "mean_absolute_difference_as_percent_of_the_mean_size": 3.7, "mean_absolute_difference_in_changes_between_members_as_percent_of_their_mean_size": 8.2}}}]}